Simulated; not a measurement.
{"series": "A free film of a compound in the phase antipolar orthorhombic (Pbca) with (001) faces, 6 layers of cations thick, at its crystal's own lattice, bare, doped with 1 × (1 Si for the host's cation) in the cell", "what_changes": "the compound", "about": "These values are gathered from the members' own records, and the series may have further members that aren't given here. A pair of members is compared in the methods that have both. The methods disagree on it if two put it in opposite orders, each by more than any stated margin, and it's otherwise too close to tell if one is within that margin. Signs are counted likewise. A percentage is null where the mean size is within the margin. Agreement between methods doesn't show that they're right.", "quantities": [{"quantity": "the segregation energy from the middle to the top layer, in eV for each atom of the first-named dopant", "methods_and_checks": ["Single points, in VASP unless another code is named, on r²SCAN+rVV10 structures that the learned potential PET-MAD searched, at 0 K with static nuclei. One-shot HSE06 is HSE06's energy and levels on r²SCAN+rVV10's orbitals, without self-consistency. Each member is in the lowest form that was found to keep its phase and its dopants' depth, and their sites in those needn't be alike. r²SCAN+rVV10's segregation energies, against 4 estimated from annealed surfaces (Y in ZrO2 and Al2O3, Ca in MgO and Mg in Al2O3): 143% off on average (our mark is 50%), and 3 are too large in size; 4 of 4 have the right sign. This missed our marks. Their trends across dopants, and the solution energies, are unchecked. A search with twice the effort, from another seed, found a lower form, by over 0.05 eV a cell, in 3 of 35 of the dopants' depths that keep their phase. The largest gain was 1.05 eV a cell, or 70% of their mean solution energy."], "members": [{"member": "HfO2", "note": "Its record lists doubts. Both faces are grooved, as each outer plane has only half of its cations, in ridges. The layers here are equal groups of cations in order of height, so the top one is the ridge and half of the plane under it, and the second has the rest of that plane and half of the next. The middle has that one's other half, so a dopant there can lie as near a face as one in the second layer. Depths count from halfway up the ridge.", "r²SCAN+rVV10": -2.612, "r²SCAN": -2.417, "PBEsol": -2.352, "LDA": -2.669, "one-shot HSE06": -2.308}, {"member": "ZrO2", "note": "Its record lists doubts. Both faces are grooved, as each outer plane has only half of its cations, in ridges. The layers here are equal groups of cations in order of height, so the top one is the ridge and half of the plane under it, and the second has the rest of that plane and half of the next. The middle has that one's other half, so a dopant there can lie as near a face as one in the second layer. Depths count from halfway up the ridge.", "r²SCAN+rVV10": -2.349, "r²SCAN": -2.117, "PBEsol": -2.07, "LDA": -2.401, "one-shot HSE06": -1.932}, {"member": "Hf0.5Zr0.5O2", "note": "Its record lists doubts. Both faces are grooved, as each outer plane has only half of its cations, in ridges. The layers here are equal groups of cations in order of height, so the top one is the ridge and half of the plane under it, and the second has the rest of that plane and half of the next. The middle has that one's other half, so a dopant there can lie as near a face as one in the second layer. Depths count from halfway up the ridge.", "r²SCAN+rVV10": -2.523, "r²SCAN": -2.327, "PBEsol": -2.263, "LDA": -2.577, "one-shot HSE06": -2.211}], "agreement": {"margin": 0.03, "all methods": {"on_each_member's_sign": {"agree": 3, "disagree": 0}, "on_each_pair's_order": {"agree": 3, "disagree": 0}}, "r²SCAN against r²SCAN+rVV10": {"on_each_member's_sign": {"agree": 3, "disagree": 0}, "on_each_pair's_order": {"agree": 3, "disagree": 0}, "mean_difference": 0.208, "mean_absolute_difference_as_percent_of_the_mean_size": 8.3, "mean_absolute_difference_in_changes_between_members_as_percent_of_their_mean_size": 14.1}, "PBEsol against r²SCAN+rVV10": {"on_each_member's_sign": {"agree": 3, "disagree": 0}, "on_each_pair's_order": {"agree": 3, "disagree": 0}, "mean_difference": 0.266, "mean_absolute_difference_as_percent_of_the_mean_size": 10.7, "mean_absolute_difference_in_changes_between_members_as_percent_of_their_mean_size": 7.2}, "LDA against r²SCAN+rVV10": {"on_each_member's_sign": {"agree": 3, "disagree": 0}, "on_each_pair's_order": {"agree": 3, "disagree": 0}, "mean_difference": -0.0543, "mean_absolute_difference_as_percent_of_the_mean_size": 2.2, "mean_absolute_difference_in_changes_between_members_as_percent_of_their_mean_size": 1.9}, "one-shot HSE06 against r²SCAN+rVV10": {"on_each_member's_sign": {"agree": 3, "disagree": 0}, "on_each_pair's_order": {"agree": 3, "disagree": 0}, "mean_difference": 0.344, "mean_absolute_difference_as_percent_of_the_mean_size": 13.8, "mean_absolute_difference_in_changes_between_members_as_percent_of_their_mean_size": 43.0}}}, {"quantity": "the segregation energy from the middle to the second layer, in eV for each atom of the first-named dopant", "methods_and_checks": ["Single points, in VASP unless another code is named, on r²SCAN+rVV10 structures that the learned potential PET-MAD searched, at 0 K with static nuclei. One-shot HSE06 is HSE06's energy and levels on r²SCAN+rVV10's orbitals, without self-consistency. Each member is in the lowest form that was found to keep its phase and its dopants' depth, and their sites in those needn't be alike. r²SCAN+rVV10's segregation energies, against 4 estimated from annealed surfaces (Y in ZrO2 and Al2O3, Ca in MgO and Mg in Al2O3): 143% off on average (our mark is 50%), and 3 are too large in size; 4 of 4 have the right sign. This missed our marks. Their trends across dopants, and the solution energies, are unchecked. A search with twice the effort, from another seed, found a lower form, by over 0.05 eV a cell, in 3 of 35 of the dopants' depths that keep their phase. The largest gain was 1.05 eV a cell, or 70% of their mean solution energy."], "members": [{"member": "HfO2", "note": "Its record lists doubts. Both faces are grooved, as each outer plane has only half of its cations, in ridges. The layers here are equal groups of cations in order of height, so the top one is the ridge and half of the plane under it, and the second has the rest of that plane and half of the next. The middle has that one's other half, so a dopant there can lie as near a face as one in the second layer. Depths count from halfway up the ridge.", "r²SCAN+rVV10": -1.604, "r²SCAN": -1.418, "PBEsol": -1.541, "LDA": -1.841, "one-shot HSE06": -1.386}, {"member": "ZrO2", "note": "Its record lists doubts. Both faces are grooved, as each outer plane has only half of its cations, in ridges. The layers here are equal groups of cations in order of height, so the top one is the ridge and half of the plane under it, and the second has the rest of that plane and half of the next. The middle has that one's other half, so a dopant there can lie as near a face as one in the second layer. Depths count from halfway up the ridge.", "r²SCAN+rVV10": -1.486, "r²SCAN": -1.254, "PBEsol": -1.428, "LDA": -1.722, "one-shot HSE06": -1.15}, {"member": "Hf0.5Zr0.5O2", "note": "Its record lists doubts. Both faces are grooved, as each outer plane has only half of its cations, in ridges. The layers here are equal groups of cations in order of height, so the top one is the ridge and half of the plane under it, and the second has the rest of that plane and half of the next. The middle has that one's other half, so a dopant there can lie as near a face as one in the second layer. Depths count from halfway up the ridge.", "r²SCAN+rVV10": -1.545, "r²SCAN": -1.364, "PBEsol": -1.502, "LDA": -1.778, "one-shot HSE06": -1.342}], "agreement": {"margin": 0.03, "all methods": {"on_each_member's_sign": {"agree": 3, "disagree": 0}, "on_each_pair's_order": {"agree": 3, "disagree": 0}}, "r²SCAN against r²SCAN+rVV10": {"on_each_member's_sign": {"agree": 3, "disagree": 0}, "on_each_pair's_order": {"agree": 3, "disagree": 0}, "mean_difference": 0.2, "mean_absolute_difference_as_percent_of_the_mean_size": 12.9, "mean_absolute_difference_in_changes_between_members_as_percent_of_their_mean_size": 43.2}, "PBEsol against r²SCAN+rVV10": {"on_each_member's_sign": {"agree": 3, "disagree": 0}, "on_each_pair's_order": {"agree": 3, "disagree": 0}, "mean_difference": 0.0547, "mean_absolute_difference_as_percent_of_the_mean_size": 3.5, "mean_absolute_difference_in_changes_between_members_as_percent_of_their_mean_size": 16.9}, "LDA against r²SCAN+rVV10": {"on_each_member's_sign": {"agree": 3, "disagree": 0}, "on_each_pair's_order": {"agree": 3, "disagree": 0}, "mean_difference": -0.235, "mean_absolute_difference_as_percent_of_the_mean_size": 15.2, "mean_absolute_difference_in_changes_between_members_as_percent_of_their_mean_size": 3.4}, "one-shot HSE06 against r²SCAN+rVV10": {"on_each_member's_sign": {"agree": 3, "disagree": 0}, "on_each_pair's_order": {"agree": 3, "disagree": 0}, "mean_difference": 0.252, "mean_absolute_difference_as_percent_of_the_mean_size": 16.3, "mean_absolute_difference_in_changes_between_members_as_percent_of_their_mean_size": 112.7}}}, {"quantity": "the segregation energy from the second to the top layer, in eV for each atom of the first-named dopant", "methods_and_checks": ["Single points, in VASP unless another code is named, on r²SCAN+rVV10 structures that the learned potential PET-MAD searched, at 0 K with static nuclei. One-shot HSE06 is HSE06's energy and levels on r²SCAN+rVV10's orbitals, without self-consistency. Each member is in the lowest form that was found to keep its phase and its dopants' depth, and their sites in those needn't be alike. r²SCAN+rVV10's segregation energies, against 4 estimated from annealed surfaces (Y in ZrO2 and Al2O3, Ca in MgO and Mg in Al2O3): 143% off on average (our mark is 50%), and 3 are too large in size; 4 of 4 have the right sign. This missed our marks. Their trends across dopants, and the solution energies, are unchecked. A search with twice the effort, from another seed, found a lower form, by over 0.05 eV a cell, in 3 of 35 of the dopants' depths that keep their phase. The largest gain was 1.05 eV a cell, or 70% of their mean solution energy."], "members": [{"member": "HfO2", "note": "Its record lists doubts. Both faces are grooved, as each outer plane has only half of its cations, in ridges. The layers here are equal groups of cations in order of height, so the top one is the ridge and half of the plane under it, and the second has the rest of that plane and half of the next. The middle has that one's other half, so a dopant there can lie as near a face as one in the second layer. Depths count from halfway up the ridge.", "r²SCAN+rVV10": -1.008, "r²SCAN": -1.0, "PBEsol": -0.811, "LDA": -0.827, "one-shot HSE06": -0.922}, {"member": "ZrO2", "note": "Its record lists doubts. Both faces are grooved, as each outer plane has only half of its cations, in ridges. The layers here are equal groups of cations in order of height, so the top one is the ridge and half of the plane under it, and the second has the rest of that plane and half of the next. The middle has that one's other half, so a dopant there can lie as near a face as one in the second layer. Depths count from halfway up the ridge.", "r²SCAN+rVV10": -0.863, "r²SCAN": -0.863, "PBEsol": -0.642, "LDA": -0.679, "one-shot HSE06": -0.781}, {"member": "Hf0.5Zr0.5O2", "note": "Its record lists doubts. Both faces are grooved, as each outer plane has only half of its cations, in ridges. The layers here are equal groups of cations in order of height, so the top one is the ridge and half of the plane under it, and the second has the rest of that plane and half of the next. The middle has that one's other half, so a dopant there can lie as near a face as one in the second layer. Depths count from halfway up the ridge.", "r²SCAN+rVV10": -0.978, "r²SCAN": -0.963, "PBEsol": -0.761, "LDA": -0.799, "one-shot HSE06": -0.869}], "agreement": {"margin": 0.03, "all methods": {"on_each_member's_sign": {"agree": 3, "disagree": 0}, "on_each_pair's_order": {"agree": 2, "disagree": 0, "too_close_to_tell": 1}}, "r²SCAN against r²SCAN+rVV10": {"on_each_member's_sign": {"agree": 3, "disagree": 0}, "on_each_pair's_order": {"agree": 2, "disagree": 0, "too_close_to_tell": 1}, "mean_difference": 0.00767, "mean_absolute_difference_as_percent_of_the_mean_size": 0.8, "mean_absolute_difference_in_changes_between_members_as_percent_of_their_mean_size": 10.3}, "PBEsol against r²SCAN+rVV10": {"on_each_member's_sign": {"agree": 3, "disagree": 0}, "on_each_pair's_order": {"agree": 2, "disagree": 0, "too_close_to_tell": 1}, "mean_difference": 0.212, "mean_absolute_difference_as_percent_of_the_mean_size": 22.3, "mean_absolute_difference_in_changes_between_members_as_percent_of_their_mean_size": 16.6}, "LDA against r²SCAN+rVV10": {"on_each_member's_sign": {"agree": 3, "disagree": 0}, "on_each_pair's_order": {"agree": 2, "disagree": 0, "too_close_to_tell": 1}, "mean_difference": 0.181, "mean_absolute_difference_as_percent_of_the_mean_size": 19.1, "mean_absolute_difference_in_changes_between_members_as_percent_of_their_mean_size": 3.4}, "one-shot HSE06 against r²SCAN+rVV10": {"on_each_member's_sign": {"agree": 3, "disagree": 0}, "on_each_pair's_order": {"agree": 2, "disagree": 0, "too_close_to_tell": 1}, "mean_difference": 0.0923, "mean_absolute_difference_as_percent_of_the_mean_size": 9.7, "mean_absolute_difference_in_changes_between_members_as_percent_of_their_mean_size": 18.6}}}, {"quantity": "the solution energy in the middle, against the dopants' and the host's own compounds, in eV for each atom of the first-named dopant", "methods_and_checks": ["Single points, in VASP unless another code is named, on r²SCAN+rVV10 structures that the learned potential PET-MAD searched, at 0 K with static nuclei. One-shot HSE06 is HSE06's energy and levels on r²SCAN+rVV10's orbitals, without self-consistency. Each member is in the lowest form that was found to keep its phase and its dopants' depth, and their sites in those needn't be alike. r²SCAN+rVV10's segregation energies, against 4 estimated from annealed surfaces (Y in ZrO2 and Al2O3, Ca in MgO and Mg in Al2O3): 143% off on average (our mark is 50%), and 3 are too large in size; 4 of 4 have the right sign. This missed our marks. Their trends across dopants, and the solution energies, are unchecked. A search with twice the effort, from another seed, found a lower form, by over 0.05 eV a cell, in 3 of 35 of the dopants' depths that keep their phase. The largest gain was 1.05 eV a cell, or 70% of their mean solution energy."], "members": [{"member": "HfO2", "note": "Its record lists doubts. Both faces are grooved, as each outer plane has only half of its cations, in ridges. The layers here are equal groups of cations in order of height, so the top one is the ridge and half of the plane under it, and the second has the rest of that plane and half of the next. The middle has that one's other half, so a dopant there can lie as near a face as one in the second layer. Depths count from halfway up the ridge.", "r²SCAN+rVV10": 2.181, "r²SCAN": 2.22, "PBEsol": 2.004, "LDA": 2.043, "one-shot HSE06": 2.277}, {"member": "ZrO2", "note": "Its record lists doubts. Both faces are grooved, as each outer plane has only half of its cations, in ridges. The layers here are equal groups of cations in order of height, so the top one is the ridge and half of the plane under it, and the second has the rest of that plane and half of the next. The middle has that one's other half, so a dopant there can lie as near a face as one in the second layer. Depths count from halfway up the ridge.", "r²SCAN+rVV10": 2.097, "r²SCAN": 2.09, "PBEsol": 1.913, "LDA": 1.963, "one-shot HSE06": 2.086}, {"member": "Hf0.5Zr0.5O2", "note": "Its record lists doubts. Both faces are grooved, as each outer plane has only half of its cations, in ridges. The layers here are equal groups of cations in order of height, so the top one is the ridge and half of the plane under it, and the second has the rest of that plane and half of the next. The middle has that one's other half, so a dopant there can lie as near a face as one in the second layer. Depths count from halfway up the ridge.", "r²SCAN+rVV10": 2.111, "r²SCAN": 2.149, "PBEsol": 1.951, "LDA": 1.992, "one-shot HSE06": 2.22}], "agreement": {"margin": 0.03, "all methods": {"on_each_member's_sign": {"agree": 3, "disagree": 0}, "on_each_pair's_order": {"agree": 2, "disagree": 0, "too_close_to_tell": 1}}, "r²SCAN against r²SCAN+rVV10": {"on_each_member's_sign": {"agree": 3, "disagree": 0}, "on_each_pair's_order": {"agree": 2, "disagree": 0, "too_close_to_tell": 1}, "mean_difference": 0.0233, "mean_absolute_difference_as_percent_of_the_mean_size": 1.3, "mean_absolute_difference_in_changes_between_members_as_percent_of_their_mean_size": 54.8}, "PBEsol against r²SCAN+rVV10": {"on_each_member's_sign": {"agree": 3, "disagree": 0}, "on_each_pair's_order": {"agree": 2, "disagree": 0, "too_close_to_tell": 1}, "mean_difference": -0.174, "mean_absolute_difference_as_percent_of_the_mean_size": 8.2, "mean_absolute_difference_in_changes_between_members_as_percent_of_their_mean_size": 28.6}, "LDA against r²SCAN+rVV10": {"on_each_member's_sign": {"agree": 3, "disagree": 0}, "on_each_pair's_order": {"agree": 2, "disagree": 0, "too_close_to_tell": 1}, "mean_difference": -0.13, "mean_absolute_difference_as_percent_of_the_mean_size": 6.1, "mean_absolute_difference_in_changes_between_members_as_percent_of_their_mean_size": 22.6}, "one-shot HSE06 against r²SCAN+rVV10": {"on_each_member's_sign": {"agree": 3, "disagree": 0}, "on_each_pair's_order": {"agree": 2, "disagree": 0, "too_close_to_tell": 1}, "mean_difference": 0.0647, "mean_absolute_difference_as_percent_of_the_mean_size": 3.4, "mean_absolute_difference_in_changes_between_members_as_percent_of_their_mean_size": 142.9}}}, {"quantity": "the solution energy in the top layer, against the dopants' and the host's own compounds, in eV for each atom of the first-named dopant", "methods_and_checks": ["Single points, in VASP unless another code is named, on r²SCAN+rVV10 structures that the learned potential PET-MAD searched, at 0 K with static nuclei. One-shot HSE06 is HSE06's energy and levels on r²SCAN+rVV10's orbitals, without self-consistency. Each member is in the lowest form that was found to keep its phase and its dopants' depth, and their sites in those needn't be alike. r²SCAN+rVV10's segregation energies, against 4 estimated from annealed surfaces (Y in ZrO2 and Al2O3, Ca in MgO and Mg in Al2O3): 143% off on average (our mark is 50%), and 3 are too large in size; 4 of 4 have the right sign. This missed our marks. Their trends across dopants, and the solution energies, are unchecked. A search with twice the effort, from another seed, found a lower form, by over 0.05 eV a cell, in 3 of 35 of the dopants' depths that keep their phase. The largest gain was 1.05 eV a cell, or 70% of their mean solution energy."], "members": [{"member": "HfO2", "note": "Its record lists doubts. Both faces are grooved, as each outer plane has only half of its cations, in ridges. The layers here are equal groups of cations in order of height, so the top one is the ridge and half of the plane under it, and the second has the rest of that plane and half of the next. The middle has that one's other half, so a dopant there can lie as near a face as one in the second layer. Depths count from halfway up the ridge.", "r²SCAN+rVV10": -0.431, "r²SCAN": -0.197, "PBEsol": -0.349, "LDA": -0.626, "one-shot HSE06": -0.031}, {"member": "ZrO2", "note": "Its record lists doubts. Both faces are grooved, as each outer plane has only half of its cations, in ridges. The layers here are equal groups of cations in order of height, so the top one is the ridge and half of the plane under it, and the second has the rest of that plane and half of the next. The middle has that one's other half, so a dopant there can lie as near a face as one in the second layer. Depths count from halfway up the ridge.", "r²SCAN+rVV10": -0.252, "r²SCAN": -0.027, "PBEsol": -0.157, "LDA": -0.438, "one-shot HSE06": 0.155}, {"member": "Hf0.5Zr0.5O2", "note": "Its record lists doubts. Both faces are grooved, as each outer plane has only half of its cations, in ridges. The layers here are equal groups of cations in order of height, so the top one is the ridge and half of the plane under it, and the second has the rest of that plane and half of the next. The middle has that one's other half, so a dopant there can lie as near a face as one in the second layer. Depths count from halfway up the ridge.", "r²SCAN+rVV10": -0.412, "r²SCAN": -0.179, "PBEsol": -0.311, "LDA": -0.586, "one-shot HSE06": 0.009}], "agreement": {"margin": 0.03, "all methods": {"on_each_member's_sign": {"agree": 1, "disagree": 1, "too_close_to_tell": 1}, "on_each_pair's_order": {"agree": 2, "disagree": 0, "too_close_to_tell": 1}}, "r²SCAN against r²SCAN+rVV10": {"on_each_member's_sign": {"agree": 2, "disagree": 0, "too_close_to_tell": 1}, "on_each_pair's_order": {"agree": 2, "disagree": 0, "too_close_to_tell": 1}, "mean_difference": 0.231, "mean_absolute_difference_as_percent_of_the_mean_size": 63.2, "mean_absolute_difference_in_changes_between_members_as_percent_of_their_mean_size": 5.0}, "PBEsol against r²SCAN+rVV10": {"on_each_member's_sign": {"agree": 3, "disagree": 0}, "on_each_pair's_order": {"agree": 2, "disagree": 0, "too_close_to_tell": 1}, "mean_difference": 0.0927, "mean_absolute_difference_as_percent_of_the_mean_size": 25.4, "mean_absolute_difference_in_changes_between_members_as_percent_of_their_mean_size": 10.6}, "LDA against r²SCAN+rVV10": {"on_each_member's_sign": {"agree": 3, "disagree": 0}, "on_each_pair's_order": {"agree": 2, "disagree": 0, "too_close_to_tell": 1}, "mean_difference": -0.185, "mean_absolute_difference_as_percent_of_the_mean_size": 50.7, "mean_absolute_difference_in_changes_between_members_as_percent_of_their_mean_size": 11.7}, "one-shot HSE06 against r²SCAN+rVV10": {"on_each_member's_sign": {"agree": 1, "disagree": 1, "too_close_to_tell": 1}, "on_each_pair's_order": {"agree": 2, "disagree": 0, "too_close_to_tell": 1}, "mean_difference": 0.409, "mean_absolute_difference_as_percent_of_the_mean_size": 112.1, "mean_absolute_difference_in_changes_between_members_as_percent_of_their_mean_size": 11.7}}}, {"quantity": "the change in the top's vacuum level over the bottom's, with the dopants in the top layer, in eV", "methods_and_checks": ["Single points, in VASP unless another code is named, on r²SCAN+rVV10 structures that the learned potential PET-MAD searched, at 0 K with static nuclei. One-shot HSE06 is HSE06's energy and levels on r²SCAN+rVV10's orbitals, without self-consistency. Each member is in the lowest form that was found to keep its phase and its dopants' depth, and their sites in those needn't be alike. It hasn't been checked against measurements. A search with twice the effort, from another seed, found a lower form, by over 0.05 eV a cell, in 3 of 35 of the dopants' depths that keep their phase. The largest gain was 1.05 eV a cell, or 70% of their mean solution energy. A doped film often has several nearly tied forms, and which is lowest can change the vacuum's step by 1 eV, or as much as its whole size."], "members": [{"member": "HfO2", "note": "Its record lists doubts. Both faces are grooved, as each outer plane has only half of its cations, in ridges. The layers here are equal groups of cations in order of height, so the top one is the ridge and half of the plane under it, and the second has the rest of that plane and half of the next. The middle has that one's other half, so a dopant there can lie as near a face as one in the second layer. Depths count from halfway up the ridge.", "r²SCAN+rVV10": -1.34, "r²SCAN": -1.34, "PBEsol": -1.23, "LDA": -1.23}, {"member": "ZrO2", "note": "Its record lists doubts. Both faces are grooved, as each outer plane has only half of its cations, in ridges. The layers here are equal groups of cations in order of height, so the top one is the ridge and half of the plane under it, and the second has the rest of that plane and half of the next. The middle has that one's other half, so a dopant there can lie as near a face as one in the second layer. Depths count from halfway up the ridge.", "r²SCAN+rVV10": -1.35, "r²SCAN": -1.36, "PBEsol": -1.25, "LDA": -1.26}, {"member": "Hf0.5Zr0.5O2", "note": "Its record lists doubts. Both faces are grooved, as each outer plane has only half of its cations, in ridges. The layers here are equal groups of cations in order of height, so the top one is the ridge and half of the plane under it, and the second has the rest of that plane and half of the next. The middle has that one's other half, so a dopant there can lie as near a face as one in the second layer. Depths count from halfway up the ridge.", "r²SCAN+rVV10": -1.36, "r²SCAN": -1.37, "PBEsol": -1.26, "LDA": -1.27}], "agreement": {"margin": 0.05, "all methods": {"on_each_member's_sign": {"agree": 3, "disagree": 0}, "on_each_pair's_order": {"agree": 0, "disagree": 0, "too_close_to_tell": 3}}, "r²SCAN against r²SCAN+rVV10": {"on_each_member's_sign": {"agree": 3, "disagree": 0}, "on_each_pair's_order": {"agree": 0, "disagree": 0, "too_close_to_tell": 3}, "mean_difference": -0.00667, "mean_absolute_difference_as_percent_of_the_mean_size": 0.5, "mean_absolute_difference_in_changes_between_members_as_percent_of_their_mean_size": null}, "PBEsol against r²SCAN+rVV10": {"on_each_member's_sign": {"agree": 3, "disagree": 0}, "on_each_pair's_order": {"agree": 0, "disagree": 0, "too_close_to_tell": 3}, "mean_difference": 0.103, "mean_absolute_difference_as_percent_of_the_mean_size": 7.7, "mean_absolute_difference_in_changes_between_members_as_percent_of_their_mean_size": null}, "LDA against r²SCAN+rVV10": {"on_each_member's_sign": {"agree": 3, "disagree": 0}, "on_each_pair's_order": {"agree": 0, "disagree": 0, "too_close_to_tell": 3}, "mean_difference": 0.0967, "mean_absolute_difference_as_percent_of_the_mean_size": 7.2, "mean_absolute_difference_in_changes_between_members_as_percent_of_their_mean_size": null}}}]}